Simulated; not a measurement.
{"formula": "CrFePd14", "space_group": "P4/mmm", "property": "Bader charges", "method": {"name": "r²SCAN, with Bader's analysis of the density", "program": "our DFT code", "known_error": "In our tests on over 100 crystals, our DFT code's and VASP's mean charges of an element differed by 0.01 e in the median, and by about 0.3 e at most, in perchlorates, where our DFT code's match a calculation with all the electrons."}, "notes": ["Sites are numbered by element in the order of the structure's list, and are given only where an element's atoms differ by 0.05 e or more.", "A Bader charge is not an oxidation state: in a salt it's usually smaller, and in an alloy it also counts how the atoms share the space.", "Our own script averages the atoms' charges, and gives any maximum of the density on a bond between two like atoms of a non-metal or metalloid to those atoms.", "Electrons between the atoms, as in an electride, count as an atom's unless the density has a maximum there.", "The remaining notes are on the crystal's structure and ground state.", "r²SCAN puts the magnetic metals Cr, Fe and Co too low in energy beside many of their compounds, so one that has been made can seem unstable, most of all where that element is among its competing phases.", "r²SCAN can give a metal moments that are too large, or that the real one lacks, and can choose the wrong order."], "structure": {"cell": {"a": 5.521, "c": 7.741}, "sites": [["Cr", "1a", 0, 0, 0], ["Fe", "1c", 0.5, 0.5, 0], ["Pd", "1b", 0, 0, 0.5], ["Pd", "1d", 0.5, 0.5, 0.5], ["Pd", "2e", 0, 0.5, 0.5], ["Pd", "2f", 0, 0.5, 0], ["Pd", "8r", 0.251, 0.251, 0.2429]], "relaxed_in": "r²SCAN", "starting_structure": "a calculated one from the Alexandria database"}, "values": {"mean_charges_e": {"Cr": 1.06, "Fe": 0.88, "Pd": -0.14}, "charges_of_unlike_sites_e": {"Pd1": -0.04, "Pd2": -0.02, "Pd3": -0.04, "Pd4": -0.24, "Pd5": -0.16}, "mean_basin_volumes_Å3": {"Cr": 10.4, "Fe": 10.6, "Pd": 15.4}}, "ground_state": {"method": "r²SCAN", "program": "our DFT code", "energy_above_hull_meV_per_atom": 12, "magnetic_order": "ferrimagnetic"}, "run_times": {"this_property": ["Our DFT code, r²SCAN single point with Bader charges (16 atoms, 864 k-points, spin-polarised): 2.4 min on 16 vCPUs (Intel Xeon)."]}}